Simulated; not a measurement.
{"formula": "Ca6Si2O", "space_group": "P2_1/c", "property": "refractive index and optical absorption", "method": {"name": "r²SCAN by independent particles, moved to HSE06's gap, without excitons, local fields, phonons or spin–orbit coupling", "program": "dft", "known_error": "In our tests on 54 crystals with direct gaps over 1.2 eV, it missed the refractive index measured below the gap by 3% on average, while Abbe numbers were about a quarter too high, and absorption near the edge was often only half the measured."}, "notes": ["Coordinates of k are in the reciprocal axes of the conventional cell."], "caution": "Some of these results are doubtful; see the notes after them.", "values": {"refractive_index_at_long_wavelengths": 3.45, "electronic_permittivity": 11.9, "refractive_index_at_589_nm": 3.74, "refractive_index_at_589_nm_by_polarisation": {"along b": 3.67, "at 53° from a": 3.78, "at 18° from c": 3.77}, "birefringence_at_long_wavelengths": 0.092, "birefringence_at_589_nm": 0.113, "abbe_number": null, "onset_of_direct_absorption_at_1_per_μm_eV": 1.22, "onset_above_band_gap_eV": 0.45, "onset_of_direct_absorption_at_10_per_μm_eV": 1.36, "direct_absorption_at_589_nm_per_μm": 30, "efficiency_of_an_ideal_solar_cell_0.5_μm_thick_by_direct_absorption_percent": 17.6}, "structure": {"cell": {"a": 6.769, "b": 6.882, "c": 11.75, "beta": 125.12}, "sites": [["Ca", "4e", 0.1768, 0.0134, 0.2445], ["Ca", "4e", 0.238, 0.7159, 0.0353], ["Ca", "4e", 0.3201, 0.2035, 0.0363], ["Si", "4e", 0.2598, 0.0408, 0.7503], ["O", "2a", 0, 0, 0]], "relaxed_in": "r²SCAN", "starting_structure": "a calculated one from the Alexandria database"}, "ground_state": {"method": "r²SCAN", "program": "dft", "energy_above_hull_meV_per_atom": 67, "magnetic_order": "none"}, "notes_on_the_results": {"notes": ["Every transition is moved up by 0.34 eV, which makes the least direct gap 1.15 eV, as in HSE06. The band gap in HSE06 is 0.77 eV, and without phonons nothing is absorbed between the two.", "The transition across r²SCAN's least direct gap, at the zone-boundary point k = (0.5, 0, 0), is weak: its Kane energy 2|p|²/m is 0.05 eV, as a mean over polarisations. The first transition at that point whose mean Kane energy is 1 eV or more lies 1.42 eV higher.", "The polarisations' onsets lie close together: their spread, from where one reaches 1 per μm to where all do, is 0.02 eV.", "Up to 8 eV, the mean ε₂, smoothed, has peaks of 17 at 2.8 eV and 4.1 at 6.5 eV.", "Light of 589 nm lies above the direct gap, so the index there is the real part of a complex one, which we haven't tested and which can change fast with the wavelength. The mean index rises by 0.0515 from 656 to 486 nm, for an Abbe number of 53.2, which doesn't count, since the crystal absorbs at or near those wavelengths.", "Sunlight (AM1.5G) offers 56.3 mA/cm² above the band gap of 0.77 eV, of which a film 500 nm thick on a mirror, with no reflection at its front, absorbs 39.6 by direct transitions. With only the radiative loss of a perfect absorber with that gap, a film's efficiency would be 17.6%. With so indirect a gap a real film also absorbs with a phonon's help, as silicon does, and could be far more efficient.", "The onsets share the error of HSE06's gap. In our tests on 27 semiconductors to which it gave under 1 eV, HSE06 missed the measured gap by 0.2 eV on average.", "The remaining notes are on the crystal's structure and ground state.", "In r²SCAN, a gap as narrow as this crystal's is often half the real one, or less."]}, "run_times": {"this_property": ["HSE06 single point with band energies (18 atoms, 36 k-points, bands at 6 k-points): 30 s on 32 vCPUs (AMD EPYC).", "r²SCAN single point with independent-particle optics, 2 runs (18 atoms, 72 k-points): 16 s (1 k-point for the optics, 87 empty bands) and 8.2 min (142 empty bands) on 16 vCPUs (AMD EPYC).", "Together these used 2.5 vCPU-hours."]}}